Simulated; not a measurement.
{"formula": "Pt2AuZn4", "space_group": "Cmmm", "property": "optical response and colour of a metal", "method": {"name": "r²SCAN", "program": "dft", "known_error": "In our tests on 21 metals, its reflectance near 633 nm missed the measured one by 4 percentage points in the median, but by 19 to 28 in copper, TiN and AuAl₂, and in an earlier test by 38 in VN."}, "notes": ["The spectrum is that of independent particles, without local fields or spin–orbit coupling. The free electrons' damping isn't calculated, but taken as 0.1 eV. The transitions between bands are smeared by 0.1 eV, and their lifetimes, which would smooth peaks and dips, are left out.", "The lowest plasmon is taken as the first energy at which ε₁ rises through zero with an ε₂ under 2, or under 5 if that zero is sharp. The strongest peak of energy loss can lie far higher. Over 8 eV ε₁ often grazes zero, so the plasmon can be many eV wide, and another zero could have counted. Its energy hasn't been tested against measurement."], "values": {"unscreened_plasma_energy_of_free_electrons_eV": 5.89, "least_unscreened_plasma_energy_over_polarisations_eV": 3.91, "polarisation_of_plasmon_and_onset": "along c", "lowest_plasmon_eV": 12.4, "interband_onset_eV": null, "reflectance_percent": {"450 nm": 50, "550 nm": 61, "633 nm": 63, "650 nm": 63}, "permittivity_at_633_nm": {"ε1": -7.9, "ε2": 14}, "interband_ε2": {"0.5 eV": 52, "0.75 eV": 38, "1 eV": 31, "1.25 eV": 26, "1.5 eV": 18, "2 eV": 13, "3 eV": 9.8, "5 eV": 6.2}, "plasmonic_quality_−ε1/ε2_at_633_nm": 0.56, "colour_CIELAB": {"L*": 82, "a*": 0, "b*": 10, "C*": 10}, "sunlight_absorbed_by_an_opaque_piece_percent": 35, "daylight_through_a_10_nm_film_percent": 31, "width_of_hyperbolic_range_eV": 0.0, "absorption_of_a_small_sphere_in_water_um2_per_um3": {"400 to 700 nm": 21, "700 to 1350 nm": 4.6}, "mean_interband_ε2_from_800_to_2500_nm": 31}, "structure": {"cell": {"a": 5.696, "b": 8.853, "c": 4.392}, "sites": [["Pt", "4i", 0, 0.2594, 0], ["Au", "2c", 0.5, 0, 0.5], ["Zn", "4f", 0.25, 0.25, 0.5], ["Zn", "4g", 0.223, 0, 0]], "relaxed_in": "r²SCAN", "starting_structure": "a calculated one from the Alexandria database"}, "ground_state": {"method": "r²SCAN", "program": "dft", "energy_above_hull_meV_per_atom": 13, "magnetic_order": "none"}, "notes_on_the_results": {"notes": ["A reflectance is a flat surface's at normal incidence, and the colour is that of its mirror reflection in daylight. They and ε are means over polarisations. The film is free-standing, and the sunlight is AM1.5G. The sphere is far smaller than the wavelength, and a value for a range is a mean over photon energy.", "The crystal is so anisotropic that the film is calculated from the whole tensor of ε, and not from its mean. The film's value is the daylight that passes through flat grains which are much wider than the wavelength, averaged over all their orientations, for unpolarised light that falls face on. A single crystal 10 nm thick would pass 30 to 35%, depending on its orientation. A film whose grains are far smaller than its thickness would pass 32%, by Bruggeman's effective medium. We haven't tested either model of the grains against a measured film, and grains of a size between them can give a value outside both.", "The free electrons' plasma energy is 5.89 eV (3.9 along a, 6.2 along b and 7.1 along c). The plasmon is given for light polarised along c, where the crystal conducts best. That polarisation's ε₁ first rises through zero at 3.55 eV, but with an ε₂ of 5.4 that is too damped to count as a plasmon. The lowest zero that is sharp, or has little loss, is the plasmon at 12.40 eV.", "Up to 8 eV, the mean ε₂ of the transitions between bands has a local peak of 63 at 0.4 eV. For light polarised along c, the ε₂ of the transitions between bands is already over 1 at 0.3 eV, the lowest energy that is looked at, so no onset is given. A clear window, in which it stays under 1 just above the plasmon, is looked for only where the plasmon lies under 5 eV.", "At 633 nm, by axis, ε is 5.9 + 15i along a, −15 + 14i along b and −15 + 14i along c. Depending on the polarisation, it reflects 44% along a, 73% along b and 73% along c, a contrast of 29 points.", "The absorption of a small sphere of it in water has no strong, clear peak between 0.5 and 5 eV, but rises to 72 μm² per μm³ by 5 eV. The sphere's plasmon needs ε₁ near −3.5 and a small ε₂.", "From 1.33 eV to 4.31 eV, ε₁ is negative for one polarisation and positive for another, and that is the widest of several such stretches. But to count as hyperbolic it has to be larger in size than ε₂ in both, and no such range is 0.05 eV wide. Within that stretch it comes nearest at 2.40 eV, where ε is 6.6 + 14i along a, −6.6 + 7.7i along b and −8.0 + 7.5i along c."]}, "run_times": {"this_property": ["r²SCAN single point with independent-particle optics (7 atoms, 576 k-points, 44 empty bands): 40 min on 4 vCPUs (AMD EPYC)."]}}